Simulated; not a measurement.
{"material": "amorphous Ho₀.₇Si₀.₃O₁.₆₅ on GaN", "family": "amorphous insulators on GaN and silicon carbide", "design": {"channel": "GaN", "host": "Ho", "guest": "Si", "share": 0.3, "nitrogen": 0}, "what": "one periodic stack of amorphous Ho₀.₇Si₀.₃O₁.₆₅ and GaN(0001), with two interfaces", "formula": "Ga120Ho28H18N120O75Si12", "method": "Quenched from the melt with the learned potential PET-MAD, and partly relaxed in r²SCAN (our DFT code) with the channel's inner planes held. The barriers use this stack's line-up, HSE06 edges for the channel, and dielectric-dependent PBE0 edges for the vibrating glass. The channel is two mirrored halves, whose backs are capped with hydrogen and face each other across a gap.", "check_against_measurements": {"summary": "Barriers for holes were compared with 18 photoemission values from three groups, mostly of simple oxides on GaN. A change of insulator within one group's values was 0.63 eV off, against 1.03 eV for predicting no change, but among the metal oxides alone it was hardly better than predicting no change. Barriers for electrons failed the same check (1.6 eV off, no better than no change), and oxynitrides, the interface's own dipole and the other properties are unchecked.", "properties": {"barrier for holes": {"bar": "missed, with an error in a change of 0.63 eV, where 0.5 was allowed and predicting no change gives 1.03", "least_change_taken_as_resolved": "0.65 eV"}}, "failed": {"barrier for electrons": "an error in a change of 1.63 eV, against a bar of 0.50 and 1.60 for predicting no change"}}, "known_limit": "Against 12 measured cases on GaN and SiC, ten of this method's conduction edges were within about 0.8 eV, as often high as low. MgO's was about 3 eV too low, and that of an oxide of Al and Ti 1.5 eV too high. So a change in the barrier for electrons between insulators was no better than predicting none. Where our DFT code holds a lanthanide's 4f shell in the core, it uses pslibrary's PAW files with an added f projector. That projector was set by agreement with VASP, so a repeat in VASP isn't wholly independent.", "caveats": ["The learned potential treated Ho as Y. DFT has Ho with its 4f shell in the core, so the edges leave out any 4f levels.", "By our own rule, a cell is partly crystallised if its cations' strongest Bragg peak is over half a perfect crystal's. Glassy ones have 0.15 to 0.4 of it, and some lie between.", "The hybrid's gaps of these glasses can miss those of real films by about 2 eV either way. Silica's is 9.9 eV against a measured 8.9 (Afanas'ev and Stesmans, 2000), and MgO's barriers on GaN are 2.3 eV for holes and 0.1 for electrons, against a measured 1.2 and 2.8 (Supardan and colleagues, 2019)."], "quench_ps": 13.8, "partly_crystallised": false, "strongest_bragg_peak_of_the_cations": 0.431, "barriers_ev": {"electrons": 1.806, "holes": 1.409}, "r2scan_gap_at_one_k_point_ev": 2.426, "largest_force_left_ev_angstrom": 0.113, "structure_from_learned_potential": {"lattice_angstrom": [[9.567, 5.524, 0.0], [-9.567, 5.524, 0.0], [0.0, 0.0, 45.809]], "sites_fractional": [["Ga", 0.0006, 0.5005, 0.6157], ["Ga", 0.1713, 0.8363, 0.6104], ["Ga", 0.0042, 0.002, 0.6086], ["Ga", 0.1646, 0.3313, 0.6146], ["Ga", 0.3325, 0.664, 0.6138], ["Ga", 0.3365, 0.171, 0.6088], ["Ga", 0.5029, 0.5037, 0.6129], ["Ga", 0.675, 0.8435, 0.6119], ["Ga", 0.503, 0.0048, 0.6141], ["Ga", 0.6683, 0.3342, 0.6151], ["Ga", 0.8397, 0.6676, 0.6142], ["Ga", 0.8349, 0.1732, 0.6128], ["N", 0.1664, 0.667, 0.5996], ["N", 0.3366, 0.0017, 0.5976], ["N", 0.1694, 0.1707, 0.5971], ["N", 0.3332, 0.4988, 0.5991], ["N", 0.501, 0.8349, 0.6], ["N", 0.5051, 0.338, 0.5989], ["N", 0.6727, 0.6713, 0.5996], ["N", 0.8405, 0.0093, 0.5974], ["N", 0.6667, 0.1688, 0.5988], ["N", 0.8343, 0.4995, 0.5998], ["N", 0.0025, 0.833, 0.5979], ["N", 0.0031, 0.3386, 0.5993], ["Ga", 0.1661, 0.6655, 0.5564], ["Ga", 0.3343, 0.9998, 0.5552], ["Ga", 0.1671, 0.1684, 0.555], ["Ga", 0.333, 0.4994, 0.5565], ["Ga", 0.4997, 0.8335, 0.5567], ["Ga", 0.5022, 0.335, 0.5559], ["Ga", 0.6678, 0.6672, 0.5565], ["Ga", 0.8338, 0.0017, 0.5552], ["Ga", 0.6665, 0.1671, 0.5563], ["Ga", 0.8336, 0.4995, 0.5569], ["Ga", 0.9996, 0.8322, 0.5553], ["Ga", 0.0007, 0.3344, 0.5566], ["N", 0.0, 0.5, 0.5418], ["N", 0.1667, 0.8333, 0.5418], ["N", 0.0, 0.0, 0.5418], ["N", 0.1667, 0.3333, 0.5418], ["N", 0.3333, 0.6667, 0.5418], ["N", 0.3333, 0.1667, 0.5418], ["N", 0.5, 0.5, 0.5418], ["N", 0.6667, 0.8333, 0.5418], ["N", 0.5, 0.0, 0.5418], ["N", 0.6667, 0.3333, 0.5418], ["N", 0.8333, 0.6667, 0.5418], ["N", 0.8333, 0.1667, 0.5418], ["Ga", 0.0, 0.5, 0.4991], ["Ga", 0.1667, 0.8333, 0.4991], ["Ga", 0.0, 0.0, 0.4991], ["Ga", 0.1667, 0.3333, 0.4991], ["Ga", 0.3333, 0.6667, 0.4991], ["Ga", 0.3333, 0.1667, 0.4991], ["Ga", 0.5, 0.5, 0.4991], ["Ga", 0.6667, 0.8333, 0.4991], ["Ga", 0.5, 0.0, 0.4991], ["Ga", 0.6667, 0.3333, 0.4991], ["Ga", 0.8333, 0.6667, 0.4991], ["Ga", 0.8333, 0.1667, 0.4991], ["N", 0.1667, 0.6667, 0.4851], ["N", 0.3333, 1.0, 0.4851], ["N", 0.1667, 0.1667, 0.4851], ["N", 0.3333, 0.5, 0.4851], ["N", 0.5, 0.8333, 0.4851], ["N", 0.5, 0.3333, 0.4851], ["N", 0.6667, 0.6667, 0.4851], ["N", 0.8333, 1.0, 0.4851], ["N", 0.6667, 0.1667, 0.4851], ["N", 0.8333, 0.5, 0.4851], ["N", 0.0, 0.8333, 0.4851], ["N", 1.0, 0.3333, 0.4851], ["Ga", 0.1667, 0.6667, 0.4424], ["Ga", 0.3333, 1.0, 0.4424], ["Ga", 0.1667, 0.1667, 0.4424], ["Ga", 0.3333, 0.5, 0.4424], ["Ga", 0.5, 0.8333, 0.4424], ["Ga", 0.5, 0.3333, 0.4424], ["Ga", 0.6667, 0.6667, 0.4424], ["Ga", 0.8333, 1.0, 0.4424], ["Ga", 0.6667, 0.1667, 0.4424], ["Ga", 0.8333, 0.5, 0.4424], ["Ga", 0.0, 0.8333, 0.4424], ["Ga", 1.0, 0.3333, 0.4424], ["N", 0.0, 0.5, 0.4284], ["N", 0.1667, 0.8333, 0.4284], ["N", 0.0, 0.0, 0.4284], ["N", 0.1667, 0.3333, 0.4284], ["N", 0.3333, 0.6667, 0.4284], ["N", 0.3333, 0.1667, 0.4284], ["N", 0.5, 0.5, 0.4284], ["N", 0.6667, 0.8333, 0.4284], ["N", 0.5, 0.0, 0.4284], ["N", 0.6667, 0.3333, 0.4284], ["N", 0.8333, 0.6667, 0.4284], ["N", 0.8333, 0.1667, 0.4284], ["Ga", 0.0, 0.5, 0.3857], ["Ga", 0.1667, 0.8333, 0.3857], ["Ga", 0.0, 0.0, 0.3857], ["Ga", 0.1667, 0.3333, 0.3857], ["Ga", 0.3333, 0.6667, 0.3857], ["Ga", 0.3333, 0.1667, 0.3857], ["Ga", 0.5, 0.5, 0.3857], ["Ga", 0.6667, 0.8333, 0.3857], ["Ga", 0.5, 0.0, 0.3857], ["Ga", 0.6667, 0.3333, 0.3857], ["Ga", 0.8333, 0.6667, 0.3857], ["Ga", 0.8333, 0.1667, 0.3857], ["N", 0.1667, 0.6667, 0.3717], ["N", 0.3333, 1.0, 0.3717], ["N", 0.1667, 0.1667, 0.3717], ["N", 0.3333, 0.5, 0.3717], ["N", 0.5, 0.8333, 0.3717], ["N", 0.5, 0.3333, 0.3717], ["N", 0.6667, 0.6667, 0.3717], ["N", 0.8333, 1.0, 0.3717], ["N", 0.6667, 0.1667, 0.3717], ["N", 0.8333, 0.5, 0.3717], ["N", 0.0, 0.8333, 0.3717], ["N", 1.0, 0.3333, 0.3717], ["H", 0.3333, 1.0, 0.3495], ["H", 0.1667, 0.1667, 0.3495], ["H", 0.3333, 0.5, 0.3495], ["H", 0.5, 0.8333, 0.3495], ["H", 0.6667, 0.6667, 0.3495], ["H", 0.6667, 0.1667, 0.3495], ["H", 0.8333, 0.5, 0.3495], ["H", 0.0, 0.8333, 0.3495], ["H", 1.0, 0.3333, 0.3495], ["Ga", 0.9973, 0.4982, 0.0021], ["Ga", 0.1644, 0.8311, 0.9998], ["Ga", 0.997, 0.9991, 0.9972], ["Ga", 0.1606, 0.3267, 0.001], ["Ga", 0.3337, 0.6601, 0.9981], ["Ga", 0.3325, 0.1664, 0.9986], ["Ga", 0.4946, 0.4946, 0.9996], ["Ga", 0.6659, 0.8268, 0.9987], ["Ga", 0.4996, 0.0021, 0.9969], ["Ga", 0.6679, 0.3392, 0.0001], ["Ga", 0.8345, 0.667, 0.0052], ["Ga", 0.829, 0.1653, 0.9984], ["N", 0.1698, 0.6654, 0.013], ["N", 0.3312, 0.9977, 0.0126], ["N", 0.1644, 0.1619, 0.0137], ["N", 0.3296, 0.4966, 0.0137], ["N", 0.4979, 0.8312, 0.0114], ["N", 0.4965, 0.3317, 0.0142], ["N", 0.6619, 0.6603, 0.0145], ["N", 0.8301, 0.9981, 0.013], ["N", 0.6635, 0.167, 0.0129], ["N", 0.8345, 0.4994, 0.0163], ["N", 0.0035, 0.8381, 0.0146], ["N", 0.9949, 0.3309, 0.0142], ["Ga", 0.1678, 0.6669, 0.0564], ["Ga", 0.3336, 0.0002, 0.0558], ["Ga", 0.1665, 0.1652, 0.0561], ["Ga", 0.3331, 0.4998, 0.0565], ["Ga", 0.4999, 0.8336, 0.0554], ["Ga", 0.4993, 0.3331, 0.0565], ["Ga", 0.665, 0.6659, 0.057], ["Ga", 0.8335, 0.0, 0.0557], ["Ga", 0.6664, 0.1664, 0.0558], ["Ga", 0.8331, 0.4988, 0.058], ["Ga", 0.002, 0.836, 0.057], ["Ga", 0.9988, 0.3323, 0.0568], ["N", 0.0, 0.5, 0.0707], ["N", 0.1667, 0.8333, 0.0707], ["N", 0.0, 0.0, 0.0707], ["N", 0.1667, 0.3333, 0.0707], ["N", 0.3333, 0.6667, 0.0707], ["N", 0.3333, 0.1667, 0.0707], ["N", 0.5, 0.5, 0.0707], ["N", 0.6667, 0.8333, 0.0707], ["N", 0.5, 0.0, 0.0707], ["N", 0.6667, 0.3333, 0.0707], ["N", 0.8333, 0.6667, 0.0707], ["N", 0.8333, 0.1667, 0.0707], ["Ga", 0.0, 0.5, 0.1134], ["Ga", 0.1667, 0.8333, 0.1134], ["Ga", 0.0, 0.0, 0.1134], ["Ga", 0.1667, 0.3333, 0.1134], ["Ga", 0.3333, 0.6667, 0.1134], ["Ga", 0.3333, 0.1667, 0.1134], ["Ga", 0.5, 0.5, 0.1134], ["Ga", 0.6667, 0.8333, 0.1134], ["Ga", 0.5, 0.0, 0.1134], ["Ga", 0.6667, 0.3333, 0.1134], ["Ga", 0.8333, 0.6667, 0.1134], ["Ga", 0.8333, 0.1667, 0.1134], ["N", 0.1667, 0.6667, 0.1274], ["N", 0.3333, 1.0, 0.1274], ["N", 0.1667, 0.1667, 0.1274], ["N", 0.3333, 0.5, 0.1274], ["N", 0.5, 0.8333, 0.1274], ["N", 0.5, 0.3333, 0.1274], ["N", 0.6667, 0.6667, 0.1274], ["N", 0.8333, 1.0, 0.1274], ["N", 0.6667, 0.1667, 0.1274], ["N", 0.8333, 0.5, 0.1274], ["N", 0.0, 0.8333, 0.1274], ["N", 1.0, 0.3333, 0.1274], ["Ga", 0.1667, 0.6667, 0.1701], ["Ga", 0.3333, 1.0, 0.1701], ["Ga", 0.1667, 0.1667, 0.1701], ["Ga", 0.3333, 0.5, 0.1701], ["Ga", 0.5, 0.8333, 0.1701], ["Ga", 0.5, 0.3333, 0.1701], ["Ga", 0.6667, 0.6667, 0.1701], ["Ga", 0.8333, 1.0, 0.1701], ["Ga", 0.6667, 0.1667, 0.1701], ["Ga", 0.8333, 0.5, 0.1701], ["Ga", 0.0, 0.8333, 0.1701], ["Ga", 1.0, 0.3333, 0.1701], ["N", 0.0, 0.5, 0.1841], ["N", 0.1667, 0.8333, 0.1841], ["N", 0.0, 0.0, 0.1841], ["N", 0.1667, 0.3333, 0.1841], ["N", 0.3333, 0.6667, 0.1841], ["N", 0.3333, 0.1667, 0.1841], ["N", 0.5, 0.5, 0.1841], ["N", 0.6667, 0.8333, 0.1841], ["N", 0.5, 0.0, 0.1841], ["N", 0.6667, 0.3333, 0.1841], ["N", 0.8333, 0.6667, 0.1841], ["N", 0.8333, 0.1667, 0.1841], ["Ga", 0.0, 0.5, 0.2268], ["Ga", 0.1667, 0.8333, 0.2268], ["Ga", 0.0, 0.0, 0.2268], ["Ga", 0.1667, 0.3333, 0.2268], ["Ga", 0.3333, 0.6667, 0.2268], ["Ga", 0.3333, 0.1667, 0.2268], ["Ga", 0.5, 0.5, 0.2268], ["Ga", 0.6667, 0.8333, 0.2268], ["Ga", 0.5, 0.0, 0.2268], ["Ga", 0.6667, 0.3333, 0.2268], ["Ga", 0.8333, 0.6667, 0.2268], ["Ga", 0.8333, 0.1667, 0.2268], ["N", 0.1667, 0.6667, 0.2408], ["N", 0.3333, 1.0, 0.2408], ["N", 0.1667, 0.1667, 0.2408], ["N", 0.3333, 0.5, 0.2408], ["N", 0.5, 0.8333, 0.2408], ["N", 0.5, 0.3333, 0.2408], ["N", 0.6667, 0.6667, 0.2408], ["N", 0.8333, 1.0, 0.2408], ["N", 0.6667, 0.1667, 0.2408], ["N", 0.8333, 0.5, 0.2408], ["N", 0.0, 0.8333, 0.2408], ["N", 1.0, 0.3333, 0.2408], ["H", 0.3333, 1.0, 0.263], ["H", 0.1667, 0.1667, 0.263], ["H", 0.3333, 0.5, 0.263], ["H", 0.5, 0.8333, 0.263], ["H", 0.6667, 0.6667, 0.263], ["H", 0.6667, 0.1667, 0.263], ["H", 0.8333, 0.5, 0.263], ["H", 0.0, 0.8333, 0.263], ["H", 1.0, 0.3333, 0.263], ["O", 0.9361, 0.5072, 0.7166], ["Si", 0.2286, 0.1636, 0.7202], ["Ho", 0.8277, 0.3316, 0.6838], ["O", 0.6882, 0.2146, 0.895], ["Ho", 0.5647, 0.401, 0.7442], ["O", 0.992, 0.6442, 0.862], ["O", 0.1415, 0.3151, 0.9619], ["O", 0.5916, 0.8111, 0.7495], ["O", 0.3553, 0.5523, 0.7294], ["O", 0.4236, 0.021, 0.8984], ["O", 0.8285, 0.1709, 0.958], ["O", 0.9208, 0.8361, 0.7854], ["O", 0.5978, 0.5981, 0.8414], ["O", 0.9895, 0.5149, 0.9604], ["O", 0.3185, 0.1474, 0.6495], ["Si", 0.0934, 0.5843, 0.8738], ["O", 0.1796, 0.8665, 0.6539], ["O", 0.0846, 0.1725, 0.7178], ["Ho", 0.8007, 0.9823, 0.9331], ["O", 0.4521, 0.0007, 0.7174], ["O", 0.1583, 0.3134, 0.6545], ["O", 0.1668, 0.9646, 0.9056], ["O", 0.5197, 0.7396, 0.694], ["Ho", 0.435, 0.4232, 0.8771], ["Ho", 0.0298, 0.6822, 0.6835], ["O", 0.3079, 0.4503, 0.8457], ["O", 0.6391, 0.2813, 0.7189], ["Si", 0.6238, 0.4864, 0.8232], ["Ho", 0.6216, 0.7873, 0.8657], ["Ho", 0.8981, 0.1945, 0.8634], ["O", 0.0055, 0.7563, 0.7324], ["O", 0.6086, 0.9434, 0.8973], ["Ho", 0.9284, 0.0027, 0.8119], ["O", 0.835, 0.1841, 0.6528], ["O", 0.7894, 0.5406, 0.8226], ["Si", 0.9824, 0.6525, 0.949], ["O", 0.1413, 0.7843, 0.9576], ["Ho", 0.9923, 0.7288, 0.8122], ["O", 0.6707, 0.3808, 0.9618], ["Ho", 0.6207, 0.2246, 0.8127], ["O", 0.502, 0.6275, 0.9082], ["Ho", 0.9757, 0.8169, 0.8845], ["O", 0.3455, 0.2043, 0.8917], ["O", 0.9926, 0.0066, 0.957], ["Si", 0.9663, 0.1835, 0.7397], ["Ho", 0.6949, 0.7016, 0.6744], ["O", 0.7856, 0.8063, 0.9006], ["Ho", 0.5346, 0.2329, 0.9328], ["O", 0.3367, 0.6407, 0.9535], ["Ho", 0.6379, 0.0742, 0.7481], ["O", 0.6766, 0.8017, 0.9596], ["O", 0.3684, 0.2997, 0.7076], ["Ho", 0.8124, 0.8028, 0.7461], ["O", 0.1418, 0.557, 0.8416], ["O", 0.5575, 0.0538, 0.8482], ["O", 0.3089, 0.6456, 0.6537], ["O", 0.8681, 0.6785, 0.9659], ["Ho", 0.0027, 0.344, 0.9342], ["O", 0.0474, 0.3355, 0.7545], ["O", 0.4155, 0.727, 0.8361], ["O", 0.9882, 0.5045, 0.6563], ["Si", 0.18, 0.0124, 0.6617], ["Ho", 0.2543, 0.9137, 0.747], ["O", 0.2442, 0.5411, 0.7947], ["Ho", 0.1881, 0.565, 0.7511], ["O", 0.4792, 0.5055, 0.9584], ["O", 0.5534, 0.4038, 0.7926], ["O", 0.2247, 0.7307, 0.7157], ["O", 0.1995, 0.03, 0.6974], ["Ho", 0.7786, 0.4363, 0.873], ["O", 0.4865, 0.0336, 0.7842], ["Si", 0.2966, 0.0438, 0.8829], ["O", 0.982, 0.8819, 0.8413], ["Ho", 0.1737, 0.1694, 0.9314], ["O", 0.488, 0.0128, 0.6541], ["O", 0.9977, 0.5629, 0.7726], ["O", 0.7629, 0.2432, 0.7786], ["O", 0.6592, 0.3206, 0.6556], ["Si", 0.5772, 0.0593, 0.8831], ["Ho", 0.6929, 0.6232, 0.9337], ["Si", 0.3882, 0.5423, 0.9349], ["O", 0.2747, 0.9808, 0.851], ["O", 0.8454, 0.8735, 0.7024], ["Ho", 0.3958, 0.8321, 0.6823], ["O", 0.5067, 0.5162, 0.6532], ["Ho", 0.3705, 0.8924, 0.821], ["O", 0.3421, 0.1792, 0.9583], ["Si", 0.9249, 0.5929, 0.7448], ["O", 0.6208, 0.4403, 0.9041], ["O", 0.8618, 0.677, 0.6548], ["Si", 0.5146, 0.683, 0.7269], ["Si", 0.2895, 0.5654, 0.829], ["O", 0.8494, 0.1682, 0.715], ["O", 0.7738, 0.5656, 0.7534], ["O", 0.9202, 0.6348, 0.9165], ["Ho", 0.9683, 0.3668, 0.8004], ["O", 0.2043, 0.8149, 0.7894], ["O", 0.5682, 0.3521, 0.8464], ["Ho", 0.3349, 0.827, 0.931], ["O", 0.2602, 0.1166, 0.7506], ["O", 0.8183, 0.3126, 0.8384], ["Ho", 0.8993, 0.0553, 0.676], ["O", 0.6098, 0.6071, 0.7229], ["O", 0.7248, 0.8797, 0.6503], ["Ho", 0.3257, 0.4738, 0.6777], ["O", 0.9768, 0.1624, 0.9065], ["O", 0.7768, 0.977, 0.845], ["O", 0.2158, 0.6904, 0.8949], ["O", 0.0394, 0.0044, 0.6499], ["O", 0.4833, 0.007, 0.9569], ["O", 0.8867, 0.0521, 0.7616], ["Ho", 0.4867, 0.1771, 0.6833], ["O", 0.0102, 0.222, 0.8238], ["O", 0.2781, 0.4066, 0.9158], ["O", 0.9875, 0.4303, 0.8886]]}, "structure_after_r2scan": {"lattice_angstrom": [[9.567, 5.524, 0.0], [-9.567, 5.524, 0.0], [0.0, 0.0, 45.809]], "sites_fractional": [["Ga", 0.0011, 0.5004, 0.6159], ["Ga", 0.1705, 0.8359, 0.6108], ["Ga", 0.0034, 0.0022, 0.609], ["Ga", 0.1663, 0.3323, 0.6145], ["Ga", 0.3356, 0.6636, 0.6155], ["Ga", 0.3356, 0.1697, 0.6093], ["Ga", 0.5031, 0.5033, 0.6124], ["Ga", 0.6737, 0.8417, 0.6124], ["Ga", 0.5014, 0.0023, 0.6152], ["Ga", 0.6676, 0.3325, 0.6154], ["Ga", 0.8394, 0.6667, 0.6144], ["Ga", 0.8354, 0.1722, 0.6134], ["N", 0.1687, 0.667, 0.6006], ["N", 0.3366, 0.0013, 0.598], ["N", 0.1693, 0.1698, 0.5973], ["N", 0.334, 0.4997, 0.599], ["N", 0.5009, 0.8344, 0.6004], ["N", 0.5046, 0.336, 0.5991], ["N", 0.6735, 0.6714, 0.5995], ["N", 0.8395, 0.008, 0.5979], ["N", 0.6662, 0.1668, 0.5995], ["N", 0.8341, 0.4984, 0.6001], ["N", 0.0021, 0.8331, 0.5981], ["N", 0.003, 0.338, 0.5995], ["Ga", 0.1668, 0.6654, 0.5568], ["Ga", 0.3345, 0.9999, 0.5555], ["Ga", 0.1672, 0.1683, 0.5551], ["Ga", 0.3329, 0.4999, 0.5565], ["Ga", 0.4994, 0.8334, 0.557], ["Ga", 0.502, 0.3346, 0.556], ["Ga", 0.6681, 0.6675, 0.5565], ["Ga", 0.8337, 0.0016, 0.5555], ["Ga", 0.6663, 0.1666, 0.5567], ["Ga", 0.8334, 0.4993, 0.557], ["Ga", 0.9996, 0.8323, 0.5554], ["Ga", 0.0006, 0.3343, 0.5568], ["N", 0.0, 0.5, 0.5418], ["N", 0.1667, 0.8333, 0.5418], ["N", 0.0, 0.0, 0.5418], ["N", 0.1667, 0.3333, 0.5418], ["N", 0.3333, 0.6667, 0.5418], ["N", 0.3333, 0.1667, 0.5418], ["N", 0.5, 0.5, 0.5418], ["N", 0.6667, 0.8333, 0.5418], ["N", 0.5, 0.0, 0.5418], ["N", 0.6667, 0.3333, 0.5418], ["N", 0.8333, 0.6667, 0.5418], ["N", 0.8333, 0.1667, 0.5418], ["Ga", 0.0, 0.5, 0.4991], ["Ga", 0.1667, 0.8333, 0.4991], ["Ga", 0.0, 0.0, 0.4991], ["Ga", 0.1667, 0.3333, 0.4991], ["Ga", 0.3333, 0.6667, 0.4991], ["Ga", 0.3333, 0.1667, 0.4991], ["Ga", 0.5, 0.5, 0.4991], ["Ga", 0.6667, 0.8333, 0.4991], ["Ga", 0.5, 0.0, 0.4991], ["Ga", 0.6667, 0.3333, 0.4991], ["Ga", 0.8333, 0.6667, 0.4991], ["Ga", 0.8333, 0.1667, 0.4991], ["N", 0.1667, 0.6667, 0.4851], ["N", 0.3333, 1.0, 0.4851], ["N", 0.1667, 0.1667, 0.4851], ["N", 0.3333, 0.5, 0.4851], ["N", 0.5, 0.8333, 0.4851], ["N", 0.5, 0.3333, 0.4851], ["N", 0.6667, 0.6667, 0.4851], ["N", 0.8333, 1.0, 0.4851], ["N", 0.6667, 0.1667, 0.4851], ["N", 0.8333, 0.5, 0.4851], ["N", 0.0, 0.8333, 0.4851], ["N", 1.0, 0.3333, 0.4851], ["Ga", 0.1667, 0.6667, 0.4424], ["Ga", 0.3333, 1.0, 0.4424], ["Ga", 0.1667, 0.1667, 0.4424], ["Ga", 0.3333, 0.5, 0.4424], ["Ga", 0.5, 0.8333, 0.4424], ["Ga", 0.5, 0.3333, 0.4424], ["Ga", 0.6667, 0.6667, 0.4424], ["Ga", 0.8333, 1.0, 0.4424], ["Ga", 0.6667, 0.1667, 0.4424], ["Ga", 0.8333, 0.5, 0.4424], ["Ga", 0.0, 0.8333, 0.4424], ["Ga", 1.0, 0.3333, 0.4424], ["N", 0.0, 0.5, 0.4284], ["N", 0.1667, 0.8333, 0.4284], ["N", 0.0, 0.0, 0.4284], ["N", 0.1667, 0.3333, 0.4284], ["N", 0.3333, 0.6667, 0.4284], ["N", 0.3333, 0.1667, 0.4284], ["N", 0.5, 0.5, 0.4284], ["N", 0.6667, 0.8333, 0.4284], ["N", 0.5, 0.0, 0.4284], ["N", 0.6667, 0.3333, 0.4284], ["N", 0.8333, 0.6667, 0.4284], ["N", 0.8333, 0.1667, 0.4284], ["Ga", 0.0, 0.5, 0.3857], ["Ga", 0.1667, 0.8333, 0.3857], ["Ga", 0.0, 0.0, 0.3857], ["Ga", 0.1667, 0.3333, 0.3857], ["Ga", 0.3333, 0.6667, 0.3857], ["Ga", 0.3333, 0.1667, 0.3857], ["Ga", 0.5, 0.5, 0.3857], ["Ga", 0.6667, 0.8333, 0.3857], ["Ga", 0.5, 0.0, 0.3857], ["Ga", 0.6667, 0.3333, 0.3857], ["Ga", 0.8333, 0.6667, 0.3857], ["Ga", 0.8333, 0.1667, 0.3857], ["N", 0.1667, 0.6667, 0.3717], ["N", 0.3333, 1.0, 0.3717], ["N", 0.1667, 0.1667, 0.3717], ["N", 0.3333, 0.5, 0.3717], ["N", 0.5, 0.8333, 0.3717], ["N", 0.5, 0.3333, 0.3717], ["N", 0.6667, 0.6667, 0.3717], ["N", 0.8333, 1.0, 0.3717], ["N", 0.6667, 0.1667, 0.3717], ["N", 0.8333, 0.5, 0.3717], ["N", 0.0, 0.8333, 0.3717], ["N", 1.0, 0.3333, 0.3717], ["H", 0.3333, 1.0, 0.3495], ["H", 0.1667, 0.1667, 0.3495], ["H", 0.3333, 0.5, 0.3495], ["H", 0.5, 0.8333, 0.3495], ["H", 0.6667, 0.6667, 0.3495], ["H", 0.6667, 0.1667, 0.3495], ["H", 0.8333, 0.5, 0.3495], ["H", 0.0, 0.8333, 0.3495], ["H", 1.0, 0.3333, 0.3495], ["Ga", 0.9963, 0.4979, 0.0019], ["Ga", 0.1624, 0.8306, 0.0001], ["Ga", 0.9973, 1.0, 0.9966], ["Ga", 0.1597, 0.3273, 0.0001], ["Ga", 0.3337, 0.6613, 0.9975], ["Ga", 0.3322, 0.1674, 0.9981], ["Ga", 0.4945, 0.4961, 0.9992], ["Ga", 0.6664, 0.828, 0.9982], ["Ga", 0.4979, 0.0018, 0.9966], ["Ga", 0.6668, 0.3374, 0.0001], ["Ga", 0.8321, 0.6661, 0.0052], ["Ga", 0.8276, 0.1642, 0.9982], ["N", 0.1691, 0.6654, 0.0128], ["N", 0.3296, 0.9979, 0.0124], ["N", 0.1643, 0.1632, 0.0133], ["N", 0.3288, 0.4971, 0.0131], ["N", 0.4978, 0.8315, 0.0111], ["N", 0.4963, 0.3329, 0.0138], ["N", 0.661, 0.6611, 0.0144], ["N", 0.8309, 0.9984, 0.0127], ["N", 0.6625, 0.1656, 0.0129], ["N", 0.8337, 0.4992, 0.0162], ["N", 0.0015, 0.8375, 0.0143], ["N", 0.9943, 0.3308, 0.0138], ["Ga", 0.1679, 0.6668, 0.0563], ["Ga", 0.3335, 0.0005, 0.0557], ["Ga", 0.1664, 0.1655, 0.0558], ["Ga", 0.3328, 0.4998, 0.0562], ["Ga", 0.4998, 0.8336, 0.0552], ["Ga", 0.4992, 0.3333, 0.0562], ["Ga", 0.6647, 0.6659, 0.0569], ["Ga", 0.8335, 0.0, 0.0555], ["Ga", 0.6661, 0.1662, 0.0557], ["Ga", 0.8329, 0.4988, 0.0579], ["Ga", 0.0016, 0.836, 0.0568], ["Ga", 0.9987, 0.3322, 0.0565], ["N", 0.0, 0.5, 0.0707], ["N", 0.1667, 0.8333, 0.0707], ["N", 0.0, 0.0, 0.0707], ["N", 0.1667, 0.3333, 0.0707], ["N", 0.3333, 0.6667, 0.0707], ["N", 0.3333, 0.1667, 0.0707], ["N", 0.5, 0.5, 0.0707], ["N", 0.6667, 0.8333, 0.0707], ["N", 0.5, 0.0, 0.0707], ["N", 0.6667, 0.3333, 0.0707], ["N", 0.8333, 0.6667, 0.0707], ["N", 0.8333, 0.1667, 0.0707], ["Ga", 0.0, 0.5, 0.1134], ["Ga", 0.1667, 0.8333, 0.1134], ["Ga", 0.0, 0.0, 0.1134], ["Ga", 0.1667, 0.3333, 0.1134], ["Ga", 0.3333, 0.6667, 0.1134], ["Ga", 0.3333, 0.1667, 0.1134], ["Ga", 0.5, 0.5, 0.1134], ["Ga", 0.6667, 0.8333, 0.1134], ["Ga", 0.5, 0.0, 0.1134], ["Ga", 0.6667, 0.3333, 0.1134], ["Ga", 0.8333, 0.6667, 0.1134], ["Ga", 0.8333, 0.1667, 0.1134], ["N", 0.1667, 0.6667, 0.1274], ["N", 0.3333, 1.0, 0.1274], ["N", 0.1667, 0.1667, 0.1274], ["N", 0.3333, 0.5, 0.1274], ["N", 0.5, 0.8333, 0.1274], ["N", 0.5, 0.3333, 0.1274], ["N", 0.6667, 0.6667, 0.1274], ["N", 0.8333, 1.0, 0.1274], ["N", 0.6667, 0.1667, 0.1274], ["N", 0.8333, 0.5, 0.1274], ["N", 0.0, 0.8333, 0.1274], ["N", 1.0, 0.3333, 0.1274], ["Ga", 0.1667, 0.6667, 0.1701], ["Ga", 0.3333, 1.0, 0.1701], ["Ga", 0.1667, 0.1667, 0.1701], ["Ga", 0.3333, 0.5, 0.1701], ["Ga", 0.5, 0.8333, 0.1701], ["Ga", 0.5, 0.3333, 0.1701], ["Ga", 0.6667, 0.6667, 0.1701], ["Ga", 0.8333, 1.0, 0.1701], ["Ga", 0.6667, 0.1667, 0.1701], ["Ga", 0.8333, 0.5, 0.1701], ["Ga", 0.0, 0.8333, 0.1701], ["Ga", 1.0, 0.3333, 0.1701], ["N", 0.0, 0.5, 0.1841], ["N", 0.1667, 0.8333, 0.1841], ["N", 0.0, 0.0, 0.1841], ["N", 0.1667, 0.3333, 0.1841], ["N", 0.3333, 0.6667, 0.1841], ["N", 0.3333, 0.1667, 0.1841], ["N", 0.5, 0.5, 0.1841], ["N", 0.6667, 0.8333, 0.1841], ["N", 0.5, 0.0, 0.1841], ["N", 0.6667, 0.3333, 0.1841], ["N", 0.8333, 0.6667, 0.1841], ["N", 0.8333, 0.1667, 0.1841], ["Ga", 0.0, 0.5, 0.2268], ["Ga", 0.1667, 0.8333, 0.2268], ["Ga", 0.0, 0.0, 0.2268], ["Ga", 0.1667, 0.3333, 0.2268], ["Ga", 0.3333, 0.6667, 0.2268], ["Ga", 0.3333, 0.1667, 0.2268], ["Ga", 0.5, 0.5, 0.2268], ["Ga", 0.6667, 0.8333, 0.2268], ["Ga", 0.5, 0.0, 0.2268], ["Ga", 0.6667, 0.3333, 0.2268], ["Ga", 0.8333, 0.6667, 0.2268], ["Ga", 0.8333, 0.1667, 0.2268], ["N", 0.1667, 0.6667, 0.2408], ["N", 0.3333, 1.0, 0.2408], ["N", 0.1667, 0.1667, 0.2408], ["N", 0.3333, 0.5, 0.2408], ["N", 0.5, 0.8333, 0.2408], ["N", 0.5, 0.3333, 0.2408], ["N", 0.6667, 0.6667, 0.2408], ["N", 0.8333, 1.0, 0.2408], ["N", 0.6667, 0.1667, 0.2408], ["N", 0.8333, 0.5, 0.2408], ["N", 0.0, 0.8333, 0.2408], ["N", 1.0, 0.3333, 0.2408], ["H", 0.3333, 1.0, 0.263], ["H", 0.1667, 0.1667, 0.263], ["H", 0.3333, 0.5, 0.263], ["H", 0.5, 0.8333, 0.263], ["H", 0.6667, 0.6667, 0.263], ["H", 0.6667, 0.1667, 0.263], ["H", 0.8333, 0.5, 0.263], ["H", 0.0, 0.8333, 0.263], ["H", 1.0, 0.3333, 0.263], ["O", 0.9352, 0.505, 0.7166], ["Si", 0.2158, 0.1514, 0.7206], ["Ho", 0.8309, 0.3329, 0.6826], ["O", 0.6905, 0.2232, 0.8955], ["Ho", 0.5602, 0.4037, 0.7445], ["O", 0.9976, 0.6464, 0.8625], ["O", 0.1388, 0.3171, 0.9607], ["O", 0.5951, 0.7244, 0.758], ["O", 0.3451, 0.556, 0.7264], ["O", 0.4306, 0.0215, 0.898], ["O", 0.8276, 0.1665, 0.9577], ["O", 0.9351, 0.8352, 0.7862], ["O", 0.6042, 0.6025, 0.8426], ["O", 0.9862, 0.5116, 0.9601], ["O", 0.3146, 0.1439, 0.6503], ["Si", 0.0968, 0.5835, 0.8741], ["O", 0.1696, 0.8636, 0.6533], ["O", 0.0765, 0.1688, 0.717], ["Ho", 0.8055, 0.9838, 0.9322], ["O", 0.4443, 0.0051, 0.7179], ["O", 0.1664, 0.3192, 0.654], ["O", 0.1751, 0.9557, 0.9044], ["O", 0.555, 0.7825, 0.7035], ["Ho", 0.4378, 0.4253, 0.8768], ["Ho", 0.0304, 0.6839, 0.6841], ["O", 0.3174, 0.4563, 0.8443], ["O", 0.6349, 0.2814, 0.72], ["Si", 0.6318, 0.4937, 0.8236], ["Ho", 0.6239, 0.7892, 0.8653], ["Ho", 0.8872, 0.1826, 0.8627], ["O", 0.0075, 0.7554, 0.7325], ["O", 0.6343, 0.9607, 0.896], ["Ho", 0.9445, 0.0045, 0.8126], ["O", 0.8388, 0.1824, 0.6535], ["O", 0.7976, 0.5484, 0.8235], ["Si", 0.9754, 0.6476, 0.9489], ["O", 0.1329, 0.7815, 0.9577], ["Ho", 0.0053, 0.7296, 0.8131], ["O", 0.671, 0.37, 0.9615], ["Ho", 0.629, 0.235, 0.8137], ["O", 0.5046, 0.6336, 0.9074], ["Ho", 0.9786, 0.8167, 0.8844], ["O", 0.346, 0.2037, 0.8914], ["O", 0.9977, 0.0107, 0.9563], ["Si", 0.9626, 0.1799, 0.7403], ["Ho", 0.6935, 0.6959, 0.6748], ["O", 0.7886, 0.8075, 0.9001], ["Ho", 0.5318, 0.2358, 0.9319], ["O", 0.3369, 0.6461, 0.9525], ["Ho", 0.6404, 0.1161, 0.7465], ["O", 0.682, 0.8064, 0.9592], ["O", 0.3595, 0.2841, 0.7086], ["Ho", 0.8215, 0.8073, 0.7482], ["O", 0.1437, 0.555, 0.8417], ["O", 0.5737, 0.0603, 0.8481], ["O", 0.332, 0.6489, 0.6559], ["O", 0.859, 0.6706, 0.9656], ["Ho", 0.9939, 0.3392, 0.9337], ["O", 0.0435, 0.3324, 0.755], ["O", 0.4185, 0.7311, 0.8345], ["O", 0.9904, 0.5059, 0.6567], ["Si", 0.1726, 0.0096, 0.6619], ["Ho", 0.2435, 0.906, 0.7463], ["O", 0.2377, 0.5382, 0.7941], ["Ho", 0.1805, 0.5612, 0.7506], ["O", 0.4833, 0.5141, 0.958], ["O", 0.5632, 0.4098, 0.7929], ["O", 0.2224, 0.7312, 0.7152], ["O", 0.1871, 0.0195, 0.6975], ["Ho", 0.7828, 0.4405, 0.8738], ["O", 0.4985, 0.0507, 0.7847], ["Si", 0.3042, 0.0454, 0.882], ["O", 0.0038, 0.8897, 0.8415], ["Ho", 0.1758, 0.1764, 0.9307], ["O", 0.4819, 0.0048, 0.6554], ["O", 0.9924, 0.5643, 0.7727], ["O", 0.7708, 0.2643, 0.779], ["O", 0.6585, 0.3145, 0.6562], ["Si", 0.5861, 0.0666, 0.8833], ["Ho", 0.6932, 0.6297, 0.9325], ["Si", 0.391, 0.5489, 0.9341], ["O", 0.2942, 0.9933, 0.8493], ["O", 0.8462, 0.8616, 0.703], ["Ho", 0.405, 0.8286, 0.6857], ["O", 0.5102, 0.515, 0.6523], ["Ho", 0.3841, 0.9031, 0.8195], ["O", 0.3412, 0.1835, 0.9578], ["Si", 0.9207, 0.5916, 0.7444], ["O", 0.6203, 0.4431, 0.9043], ["O", 0.8594, 0.674, 0.655], ["Si", 0.5145, 0.6623, 0.7281], ["Si", 0.2925, 0.5687, 0.828], ["O", 0.841, 0.1639, 0.7164], ["O", 0.768, 0.5708, 0.7495], ["O", 0.9176, 0.6339, 0.9161], ["Ho", 0.9746, 0.3715, 0.8018], ["O", 0.2148, 0.8132, 0.7888], ["O", 0.5752, 0.3583, 0.8469], ["Ho", 0.3208, 0.83, 0.9312], ["O", 0.2344, 0.0983, 0.7514], ["O", 0.8243, 0.3173, 0.8391], ["Ho", 0.8847, 0.041, 0.6779], ["O", 0.5701, 0.5618, 0.7132], ["O", 0.716, 0.8732, 0.6513], ["Ho", 0.3337, 0.4622, 0.6785], ["O", 0.9784, 0.1642, 0.9058], ["O", 0.786, 0.9687, 0.8439], ["O", 0.2217, 0.6892, 0.8947], ["O", 0.0339, 0.0082, 0.6505], ["O", 0.4762, 0.0051, 0.9567], ["O", 0.8925, 0.0476, 0.7622], ["Ho", 0.4815, 0.1713, 0.6835], ["O", 0.0078, 0.2203, 0.8245], ["O", 0.2859, 0.409, 0.9154], ["O", 0.9884, 0.4321, 0.8892]]}, "definitions": "The barrier for holes is the channel's valence edge less the insulator's, and that for electrons is the insulator's conduction edge less the channel's. By our own rule, the glass's valence edge passes over one filled level for every 20 anions, which in oxides usually puts it 0.2 to 0.7 eV under the highest, and with nitrogen can put it further. Its conduction edge passes over up to as many empty levels that are spread over fewer than ten atoms.", "run_times": ["r²SCAN and HSE06 on the channel's crystal in our DFT code (4 atoms): 11 s on 16 vCPUs (Intel Xeon).", "melt, quench and vibrations of the glass with PET-MAD, 6 runs (106 atoms): 1,112 to 1,254 s each on 4 vCPUs (Intel Xeon).", "r²SCAN relaxation of the glass in our DFT code, 6 runs (106 atoms): 149 to 570 s each on 16 vCPUs (Intel Xeon).", "levels of the glass in our DFT code, once with HSE06 and twice with dielectric-dependent PBE0, 6 runs (106 atoms): 219 to 555 s each on 16 vCPUs (AMD EPYC, Intel Xeon).", "melt and quench of the insulator on the channel with PET-MAD, 10 runs (283 atoms): 516 to 6,582 s each on 16 vCPUs (AMD EPYC, Intel Xeon).", "r²SCAN relaxation of the stack in our DFT code, 10 runs (373 atoms): 454 to 994 s each on 16 vCPUs (Intel Xeon)."]}